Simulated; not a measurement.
{"formula": "In5Cl9", "space_group": "R-3c", "property": "spin–orbit splittings at the band edges", "method": {"name": "r²SCAN with spin–orbit coupling", "program": "dft", "known_error": "In our tests on 11 semiconductors with no atom heavier than tellurium, r²SCAN's split-off energies were typically 5% under the measured ones (in Carrier and Wei, arXiv:cond-mat/0403409), while its gaps are usually too narrow, and its spin splittings have had only one test against measurement (Sakano et al., arXiv:1205.3005)."}, "notes": ["The bands, and so the gap, were made self-consistent with spin–orbit coupling, with no atom moved.", "The crystal has an inversion, which with time reversal keeps every level twofold, so no band's spins are split.", "Coordinates of k are in the reciprocal axes of the conventional cell.", "The remaining notes are on the crystal's structure and ground state.", "The gap of a halide in r²SCAN+rVV10 is typically 25 to 35% too narrow, by our tests."], "structure": {"cell": {"a": 12.248, "c": 17.315}, "sites": [["In", "12c", 0, 0, 0.1465], ["In", "18e", 0.3216, 0, 0.25], ["Cl", "18e", 0.8414, 0, 0.25], ["Cl", "36f", 0.0101, 0.1835, 0.4144]], "relaxed_in": "r²SCAN+rVV10", "starting_structure": "a measured one from the Crystallography Open Database"}, "values": {"r²SCAN_gap_without_the_coupling_eV": 3.11, "r²SCAN_gap_with_the_coupling_eV": 3.1, "valence_top_at": "near k = (0, 0.17, 0.83)", "conduction_bottom_at": "near k = (0, 0, 0.94)", "valence_spin_splitting_meV": 0, "valence_spin_splitting_coefficient_α_eV_Å": 0, "conduction_spin_splitting_meV": 0, "conduction_spin_splitting_coefficient_α_eV_Å": 0}, "ground_state": {"method": "r²SCAN+rVV10", "program": "dft", "energy_above_hull_meV_per_atom": 19, "magnetic_order": "none"}, "notes_on_the_results": {"notes": ["Without the coupling, neither edge is a threefold level that lies clear of the other bands, so no split-off energy is given."]}, "run_times": {"this_property": ["r²SCAN single point (28 atoms, 3×3×3 k-mesh): 15 s on 4 vCPUs (AMD EPYC).", "r²SCAN single point (28 atoms, 54 k-points): 10 s on 16 vCPUs (AMD EPYC).", "r²SCAN single point with band energies, 3 runs (28 atoms, 3×3×3 k-mesh): from 11 s (bands at 26 k-points) to 19 s (bands at 36 k-points) on 16 vCPUs (AMD EPYC), summing to 42 s.", "r²SCAN+SOC single point with band energies (28 atoms, 3×3×3 k-mesh, with a search for the band edges over many further k-points): 21 s on 16 vCPUs (AMD EPYC).", "Together these used 20 vCPU-minutes."]}}